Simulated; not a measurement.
{"series": "exchange with a surface group, as the face changes (reaction: AlCl₃(g) + H* → AlCl₂* + HCl(g); crystal: AlN; cover of the other sites: H)", "what_changes": "the face", "about": "These values are gathered from the members' own records, and the series may have further members that aren't given here. A pair of members is compared in the methods that have both. The methods disagree on it if two put it in opposite orders, each by more than any stated margin, and it's otherwise too close to tell if one is within that margin. Signs are counted likewise. A percentage is null where the mean size is within the margin. Agreement between methods doesn't show that they're right.", "quantities": [{"quantity": "the largest rise on the whole way from the reactants to the products, any desorption included, in eV", "methods_and_checks": ["Plane-wave PAW DFT on slabs in the DFT code, with no zero-point terms. A learned potential proposed the structures, r²SCAN+rVV10 converged them, and any other method is a single point on those. This sort of step hasn't been checked against measurements. Where 17 of our saddles' energies from the gas were set against experiments, mostly for small molecules on silicon and metals, r²SCAN+rVV10 was off by 0.38 eV on average (70% of their mean size), and too low in 16. On the same structures the error was 0.30 eV (55%) in rev-vdW-DF2, 0.28 eV (51%) in RPBE. RPBE has no dispersion term, so can put a state that dispersion binds, as it does a large adsorbed molecule, far too high. The methods' agreement is therefore also counted without it."], "members": [{"member": "(0001), at a surface Al atom, with one top atom in four uncovered", "note": "Its own record lists a doubt. It counts from the gas bound at another site.", "r²SCAN+rVV10": 2.93, "HSE06-D3(BJ)": 2.84, "rev-vdW-DF2": 2.69, "RPBE": 2.39, "ωB97M-V": 3.21}, {"member": "(0001)-2×2 with N adatoms, at a surface N adatom", "note": "No saddle was found.", "r²SCAN+rVV10": 2.07, "HSE06-D3(BJ)": 2.09, "rev-vdW-DF2": 1.89, "RPBE": 1.42, "ωB97M-V": 2.09}], "agreement": {"margin": 0.03, "all methods but RPBE": {"on_each_member's_sign": {"agree": 2, "disagree": 0}, "on_each_pair's_order": {"agree": 1, "disagree": 0}}, "all methods": {"on_each_member's_sign": {"agree": 2, "disagree": 0}, "on_each_pair's_order": {"agree": 1, "disagree": 0}}, "HSE06-D3(BJ) against r²SCAN+rVV10": {"on_each_member's_sign": {"agree": 2, "disagree": 0}, "on_each_pair's_order": {"agree": 1, "disagree": 0}, "mean_difference": -0.035, "mean_absolute_difference_as_percent_of_the_mean_size": 2.2, "mean_absolute_difference_in_changes_between_members_as_percent_of_their_mean_size": 12.8}, "rev-vdW-DF2 against r²SCAN+rVV10": {"on_each_member's_sign": {"agree": 2, "disagree": 0}, "on_each_pair's_order": {"agree": 1, "disagree": 0}, "mean_difference": -0.21, "mean_absolute_difference_as_percent_of_the_mean_size": 8.4, "mean_absolute_difference_in_changes_between_members_as_percent_of_their_mean_size": 7.0}, "ωB97M-V against r²SCAN+rVV10": {"on_each_member's_sign": {"agree": 2, "disagree": 0}, "on_each_pair's_order": {"agree": 1, "disagree": 0}, "mean_difference": 0.15, "mean_absolute_difference_as_percent_of_the_mean_size": 6.0, "mean_absolute_difference_in_changes_between_members_as_percent_of_their_mean_size": 30.2}, "RPBE against r²SCAN+rVV10": {"on_each_member's_sign": {"agree": 2, "disagree": 0}, "on_each_pair's_order": {"agree": 1, "disagree": 0}, "mean_difference": -0.595, "mean_absolute_difference_as_percent_of_the_mean_size": 23.8, "mean_absolute_difference_in_changes_between_members_as_percent_of_their_mean_size": 12.8}}}, {"quantity": "the adsorption energy, in eV", "methods_and_checks": ["Plane-wave PAW DFT on slabs in the DFT code, with no zero-point terms. A learned potential proposed the structures, r²SCAN+rVV10 converged them, and any other method is a single point on those. This sort of step hasn't been checked against measurements. Where 17 of our saddles' energies from the gas were set against experiments, mostly for small molecules on silicon and metals, r²SCAN+rVV10 was off by 0.38 eV on average (70% of their mean size), and too low in 16. On the same structures the error was 0.30 eV (55%) in rev-vdW-DF2, 0.28 eV (51%) in RPBE. RPBE has no dispersion term, so can put a state that dispersion binds, as it does a large adsorbed molecule, far too high. The methods' agreement is therefore also counted without it."], "members": [{"member": "(0001), at a surface Al atom, with one top atom in four uncovered", "note": "Its own record lists a doubt. In its adsorbed state a bond of the surface's own has already changed.", "r²SCAN+rVV10": -3.11, "HSE06-D3(BJ)": -3.33, "rev-vdW-DF2": -2.79, "RPBE": -1.64, "ωB97M-V": -3.14}, {"member": "(0001)-2×2 with N adatoms, at a surface N adatom", "r²SCAN+rVV10": -2.0, "HSE06-D3(BJ)": -2.27, "rev-vdW-DF2": -1.78, "RPBE": -0.86, "ωB97M-V": -2.06}], "agreement": {"margin": 0.03, "all methods but RPBE": {"on_each_member's_sign": {"agree": 2, "disagree": 0}, "on_each_pair's_order": {"agree": 1, "disagree": 0}}, "all methods": {"on_each_member's_sign": {"agree": 2, "disagree": 0}, "on_each_pair's_order": {"agree": 1, "disagree": 0}}, "HSE06-D3(BJ) against r²SCAN+rVV10": {"on_each_member's_sign": {"agree": 2, "disagree": 0}, "on_each_pair's_order": {"agree": 1, "disagree": 0}, "mean_difference": -0.245, "mean_absolute_difference_as_percent_of_the_mean_size": 9.6, "mean_absolute_difference_in_changes_between_members_as_percent_of_their_mean_size": 4.5}, "rev-vdW-DF2 against r²SCAN+rVV10": {"on_each_member's_sign": {"agree": 2, "disagree": 0}, "on_each_pair's_order": {"agree": 1, "disagree": 0}, "mean_difference": 0.27, "mean_absolute_difference_as_percent_of_the_mean_size": 10.6, "mean_absolute_difference_in_changes_between_members_as_percent_of_their_mean_size": 9.0}, "ωB97M-V against r²SCAN+rVV10": {"on_each_member's_sign": {"agree": 2, "disagree": 0}, "on_each_pair's_order": {"agree": 1, "disagree": 0}, "mean_difference": -0.045, "mean_absolute_difference_as_percent_of_the_mean_size": 1.8, "mean_absolute_difference_in_changes_between_members_as_percent_of_their_mean_size": 2.7}, "RPBE against r²SCAN+rVV10": {"on_each_member's_sign": {"agree": 2, "disagree": 0}, "on_each_pair's_order": {"agree": 1, "disagree": 0}, "mean_difference": 1.31, "mean_absolute_difference_as_percent_of_the_mean_size": 51.1, "mean_absolute_difference_in_changes_between_members_as_percent_of_their_mean_size": 29.7}}}, {"quantity": "the reaction energy, in eV", "methods_and_checks": ["Plane-wave PAW DFT on slabs in the DFT code, with no zero-point terms. A learned potential proposed the structures, r²SCAN+rVV10 converged them, and any other method is a single point on those. This sort of step hasn't been checked against measurements. Where 17 of our saddles' energies from the gas were set against experiments, mostly for small molecules on silicon and metals, r²SCAN+rVV10 was off by 0.38 eV on average (70% of their mean size), and too low in 16. On the same structures the error was 0.30 eV (55%) in rev-vdW-DF2, 0.28 eV (51%) in RPBE. RPBE has no dispersion term, so can put a state that dispersion binds, as it does a large adsorbed molecule, far too high. The methods' agreement is therefore also counted without it."], "members": [{"member": "(0001), at a surface Al atom, with one top atom in four uncovered", "note": "Its own record lists a doubt.", "r²SCAN+rVV10": -0.39, "HSE06-D3(BJ)": -0.76, "rev-vdW-DF2": -0.39, "RPBE": 0.1, "ωB97M-V": -0.4}, {"member": "(0001)-2×2 with N adatoms, at a surface N adatom", "r²SCAN+rVV10": 0.08, "HSE06-D3(BJ)": -0.18, "rev-vdW-DF2": 0.11, "RPBE": 0.56, "ωB97M-V": 0.04}], "agreement": {"margin": 0.03, "all methods but RPBE": {"on_each_member's_sign": {"agree": 1, "disagree": 1}, "on_each_pair's_order": {"agree": 1, "disagree": 0}}, "all methods": {"on_each_member's_sign": {"agree": 0, "disagree": 2}, "on_each_pair's_order": {"agree": 1, "disagree": 0}}, "HSE06-D3(BJ) against r²SCAN+rVV10": {"on_each_member's_sign": {"agree": 1, "disagree": 1}, "on_each_pair's_order": {"agree": 1, "disagree": 0}, "mean_difference": -0.315, "mean_absolute_difference_as_percent_of_the_mean_size": 134.0, "mean_absolute_difference_in_changes_between_members_as_percent_of_their_mean_size": 23.4}, "rev-vdW-DF2 against r²SCAN+rVV10": {"on_each_member's_sign": {"agree": 2, "disagree": 0}, "on_each_pair's_order": {"agree": 1, "disagree": 0}, "mean_difference": 0.015, "mean_absolute_difference_as_percent_of_the_mean_size": 6.4, "mean_absolute_difference_in_changes_between_members_as_percent_of_their_mean_size": 6.4}, "ωB97M-V against r²SCAN+rVV10": {"on_each_member's_sign": {"agree": 2, "disagree": 0}, "on_each_pair's_order": {"agree": 1, "disagree": 0}, "mean_difference": -0.025, "mean_absolute_difference_as_percent_of_the_mean_size": 10.6, "mean_absolute_difference_in_changes_between_members_as_percent_of_their_mean_size": 6.4}, "RPBE against r²SCAN+rVV10": {"on_each_member's_sign": {"agree": 1, "disagree": 1}, "on_each_pair's_order": {"agree": 1, "disagree": 0}, "mean_difference": 0.485, "mean_absolute_difference_as_percent_of_the_mean_size": 206.4, "mean_absolute_difference_in_changes_between_members_as_percent_of_their_mean_size": 2.1}}}]}